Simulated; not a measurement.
{"formula": "La8SnBi4Te3", "space_group": "R-3m", "property": "electric field gradients and quadrupole couplings", "method": {"name": "r²SCAN+rVV10", "program": "dft", "known_error": "In our tests on 74 crystals, 83 quadrupole couplings of various elements lay typically 10% from the measured ones, and within 25% four times in five, though small ones can be far off."}, "notes": ["The gradients are for atoms at rest. Vzz is the tensor's principal value of largest size. A coupling is the size of eQVzz/h, for the isotope's tabulated quadrupole moment Q (Stone, IAEA, INDC(NDS)-0833, 2021, and for Bi arXiv:2503.19488). A site's number counts its element's sites in the structure's order. The gradients are calculated with harder PAW data than usual, which can change the gradients at elements other than Bi by about a tenth.", "Spin–orbit coupling is left out, which can move the gradients at and beside Sn, Bi and Te. In our tests it moved some heavy elements' by next to nothing, and Bi's in Bi₂Se₃ by over half."], "caution": "Some of these results are doubtful; see the notes after them.", "values": {"sites": {"La1": {"Vzz_1e21_V_per_m2": 0.22, "asymmetry": 0.0, "isotope": "139La", "quadrupole_coupling_size_MHz": 1.11, "highest_NQR_line_MHz": 0.238}, "La2": {"Vzz_1e21_V_per_m2": -4.36, "asymmetry": 0.04, "isotope": "139La", "quadrupole_coupling_size_MHz": 21.7, "highest_NQR_line_MHz": 4.65}, "Sn": {"Vzz_1e21_V_per_m2": -1.43, "asymmetry": 0.0}, "Bi1": {"Vzz_1e21_V_per_m2": 4.28, "asymmetry": 0.0, "Vzz_axis": "along c", "isotope": "209Bi", "quadrupole_coupling_size_MHz": 43.7, "highest_NQR_line_MHz": 7.28}, "Bi2": {"Vzz_1e21_V_per_m2": 3.81, "asymmetry": 0.78, "Vzz_axis": "at 24° to its shortest bond (to La)", "isotope": "209Bi", "quadrupole_coupling_size_MHz": 38.9, "highest_NQR_line_MHz": 6.16}, "Te": {"Vzz_1e21_V_per_m2": 2.93, "asymmetry": 0.09}}}, "structure": {"cell": {"a": 9.286, "c": 22.716}, "sites": [["La", "6c", 0, 0, 0.2486], ["La", "18h", 0.164, 0.836, 0.0829], ["Sn", "3a", 0, 0, 0], ["Bi", "3b", 0, 0, 0.5], ["Bi", "9d", 0.5, 0, 0.5], ["Te", "9e", 0.5, 0, 0]], "relaxed_in": "r²SCAN+rVV10", "starting_structure": "a calculated one from the Alexandria database"}, "ground_state": {"method": "r²SCAN+rVV10", "program": "dft", "energy_above_hull_meV_per_atom": 7, "magnetic_order": "none"}, "notes_on_the_results": {"notes": ["By Löwdin's projections, Bi1's p orbital along the axis of Vzz holds 1.29 electrons, and the two across it 1.29 each on average; Bi2's p orbital along the axis of Vzz holds 1.28 electrons, and the two across it 1.28 each on average. These counts move charge from anions to cations, so they compare only between sites with like neighbours, and to about 0.03 electron. In our tests an imbalance of under 0.2 electron followed the gradient poorly.", "At La1, La2, Sn and Te, a coarser mesh of k-points may change the gradient by up to a quarter, or by 0.04 × 10²¹ V/m² where it is small."]}, "run_times": {"this_property": ["r²SCAN+rVV10 single point with electric field gradients, 2 runs (16 atoms, 800 eV cutoff): 43 s (196 k-points) and 64 s (7×7×7 k-mesh) on 16 vCPUs (AMD EPYC).", "r²SCAN+rVV10 single point (16 atoms, 7×7×7 k-mesh): 43 s on 16 vCPUs (AMD EPYC).", "Together these used 40 vCPU-minutes."]}}